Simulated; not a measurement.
{"formula": "NdNiGa4", "space_group": "Cmcm", "property": "Bader charges", "method": {"name": "r²SCAN, with Bader's analysis of the density", "program": "our DFT code", "known_error": "In our tests on ten compounds of lanthanides with 4f in the core, our DFT code's charge on the lanthanide was 0.03 to 0.08 e higher than VASP's, and no other element's differed by more."}, "notes": ["Sites are numbered by element in the order of the structure's list, and are given only where an element's atoms differ by 0.05 e or more.", "A Bader charge is not an oxidation state: in a salt it's usually smaller, and in an alloy it also counts how the atoms share the space.", "Our own script averages the atoms' charges, and gives any maximum of the density on a bond between two like atoms of a non-metal or metalloid to those atoms.", "Electrons between the atoms, as in an electride, count as an atom's unless the density has a maximum there.", "The remaining notes are on the crystal's structure and ground state.", "Nd is calculated as trivalent, with its 4f electrons held in the core, so their moment and levels are left out. Its PAW file is pslibrary's, regenerated with an added f projector that was set by agreement with VASP."], "values": {"mean_charges_e": {"Nd": 1.41, "Ni": -0.71, "Ga": -0.17}, "charges_of_unlike_sites_e": {"Ga1": -0.4, "Ga2": -0.17, "Ga3": -0.06}, "mean_basin_volumes_Å3": {"Nd": 19.5, "Ni": 14.6, "Ga": 17.8}}, "structure": {"cell": {"a": 4.128, "b": 15.602, "c": 6.547}, "sites": [["Nd", "4c", 0, 0.3857, 0.25], ["Ni", "4c", 0, 0.7236, 0.25], ["Ga", "4a", 0, 0, 0], ["Ga", "4c", 0, 0.5756, 0.25], ["Ga", "8f", 0, 0.1901, 0.0534]], "relaxed_in": "r²SCAN", "starting_structure": "a calculated one from the Materials Project"}, "ground_state": {"method": "r²SCAN", "program": "our DFT code", "energy_above_hull_meV_per_atom": 30, "magnetic_order_without_4f_moments": "none"}, "run_times": {"this_property": ["Our DFT code, r²SCAN single point with Bader charges (12 atoms, 480 k-points): 22 s on 16 vCPUs (AMD EPYC)."]}}